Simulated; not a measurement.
{"formula": "CaCo2SiB", "space_group": "I4mm", "property": "orbital make-up of the electronic states", "method": {"name": "r²SCAN, with Löwdin's projections of the states", "program": "our DFT code", "known_error": "In our tests on 61 crystals, our DFT code and VASP agreed within 0.05 eV on a centre and 1 point on a share nine times in ten, but another choice of orbitals often changes a share by 10 to 60% of itself, and typically moves a centre by 0.1 eV, or by 0.3 for an early metal's d and 0.7 for a metal's p."}, "notes": ["Our DFT code projects the states on free atoms' orbitals, made orthogonal by Löwdin's method, and our own script averages over energy, so counts and shares are approximate.", "A shell's centre is the mean energy of the middle 80% of its filled states, over all its element's atoms, and its marks are the means around their 10% and 90% points. Its count includes its share of the bonds, so a formally empty shell has one too.", "Energies are from the Fermi level, and states are counted down to −12 eV, or −17 for Si 3p and B 2p. A shell may have gaps between its marks, so its centre is a mean and needn't be a level. Weight in a distant band can pull a mark far out, and the centre too.", "Densities of states are of both spins, and are converged to about 5%, except beside narrow peaks and in dips. Those at the Fermi level are averaged over about 0.1 eV, so beside a steep edge they take in its tail.", "The rest of the states lies in shells that aren't named, such as most elements' outer s, or in no orbital, as between the atoms. Most metals' empty p shells aren't projected on, so their neighbours' counts and shares take in part of that weight.", "The empty d shell of Ca is projected on for the shares, and not for the counts.", "The d shell of Ca is wide enough to take in part of the neighbours' states, so its weight at the Fermi level can be too high.", "The remaining notes are on the crystal's structure and ground state.", "r²SCAN puts the magnetic metals Cr, Fe and Co too low in energy beside many of their compounds, so one that has been made can seem unstable, most of all where that element is among its competing phases."], "structure": {"cell": {"a": 3.681, "c": 10.097}, "sites": [["Ca", "2a", 0, 0, 0], ["Co", "4b", 0, 0.5, 0.2304], ["Si", "2a", 0, 0, 0.3492], ["B", "2a", 0, 0, 0.6522]], "relaxed_in": "r²SCAN", "starting_structure": "a calculated one from the Open Quantum Materials Database"}, "values": {"filled_shells": {"Co 3d": {"electrons_per_atom": 8.0, "centre_eV": -2.1, "lower_mark_eV": -4.0, "upper_mark_eV": -0.8}, "Si 3p": {"electrons_per_atom": 3.1, "centre_eV": -3.32, "lower_mark_eV": -5.5, "upper_mark_eV": -1.1}, "B 2p": {"electrons_per_atom": 2.7, "centre_eV": -3.21, "lower_mark_eV": -5.2, "upper_mark_eV": -1.4}}, "states_at_the_fermi_level_per_eV_per_atom": 0.42, "mean_states_per_eV_per_atom_in_ranges_from_the_fermi_level": {"−1.5 to 0 eV": 0.95, "−0.3 to 0 eV": 0.61, "0 to 0.3 eV": 0.33, "0 to 1.5 eV": 0.48}, "shares_at_the_fermi_level_percent": {"Co 3d": 53, "Si 3p": 15, "Ca 3d": 13, "B 2p": 9, "the rest": 10}, "states_at_the_fermi_level_per_eV_per_atom_of_its_element": {"Ca 3d": 0.28, "Co 3d": 0.56, "Si 3p": 0.33, "B 2p": 0.18}}, "ground_state": {"method": "r²SCAN", "program": "our DFT code", "energy_above_hull_meV_per_atom": 87, "magnetic_order": "none"}, "notes_on_the_results": {"notes": ["Within 1.5 eV of the Fermi level the density of states, per eV and atom and averaged over about 0.1 eV, is highest (1.67) at −0.90 eV. It stays above half of that from −1.68 to −0.78 eV, which reaches beyond those 1.5 eV. Within 1.5 eV of the Fermi level it is lowest (0.29) at −0.50 eV."]}, "run_times": {"this_property": ["Our DFT code, r²SCAN single point with density of states, 2 runs (5 atoms, 10×10×10 k-mesh, 19×19×19 k-mesh for the density of states): 78 to 83 s each on 4 vCPUs (Intel Xeon).", "Of these, the runs added for the analysis of the shells (methods run: r²SCAN) used 5.5 vCPU-minutes.", "Of these, the runs added for the analysis of the Fermi level (methods run: r²SCAN) used 5.2 vCPU-minutes.", "A calculation may also rest on runs that weren't added for it."]}}